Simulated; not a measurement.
{"formula": "Y2PdPt5", "space_group": "Pbam", "property": "plasma frequency and Fermi velocity", "method": {"name": "r²SCAN", "program": "The DFT code and BoltzTraP2 26.3.1", "known_error": "In our tests on 28 metals, its plasma frequencies missed the measured ones by 13% in the median and were mostly too high, most of all in the magnets Fe and FeSn, at 1.7 and 2.6 times the measured."}, "notes": ["BoltzTraP2 interpolated the bands from 6182 irreducible k-points. The sums over the Fermi surface are at 300 K, without spin–orbit coupling. The plasma frequency is Drude's, unscreened. All electrons are taken to have one mean free path λ, which isn't calculated. Correlations that make electrons heavier are left out."], "values": {"plasma_frequency_eV": 4.23, "rms_fermi_velocity_1e5_m_per_s": 4.38, "resistivity_times_mean_free_path_1e-16_ohm_m2": 14.3, "lowest_plasma_frequency_eV": 3.95, "highest_plasma_frequency_eV": 4.46, "resistivity_times_mean_free_path_along_best_axis_1e-16_ohm_m2": 13.3, "resistivity_times_mean_free_path_along_worst_axis_1e-16_ohm_m2": 15.6}, "structure": {"cell": {"a": 5.8, "b": 11.611, "c": 4.083}, "sites": [["Y", "4g", 0.2445, 0.1243, 0], ["Pd", "2b", 0, 0, 0.5], ["Pt", "2d", 0, 0.5, 0.5], ["Pt", "4g", 0.2427, 0.3741, 0], ["Pt", "4h", 0.008, 0.7503, 0.5]], "relaxed_in": "r²SCAN", "starting_structure": "a calculated one from the Alexandria database"}, "ground_state": {"method": "r²SCAN", "program": "dft", "energy_above_hull_meV_per_atom": 1, "magnetic_order": "none"}, "notes_on_the_results": {"notes": ["The plasma frequency is 4.46 eV along a, 4.25 along b and 3.95 along c, with a root mean square of 4.23. On their own k-mesh, these sums have 0.61 states per eV and atom at the Fermi level.", "The resistivity times λ is 13.3 × 10⁻¹⁶ Ω m² along a, 14.3 along c and 15.6 along b, with a harmonic mean of 14.3."]}, "run_times": {"this_property": ["r²SCAN single point with band energies, 24 runs (16 atoms, 180 k-points): from 10 s (bands at 56 k-points) to 1.7 min (bands at 618 k-points) on 16 vCPUs, summing to 15 min.", "BoltzTraP2, band interpolation and Boltzmann transport, 5 runs (16 atoms): from 5 s (10 bands, 56 irreducible k-points) to 30 s (10 bands, 2,280 irreducible k-points) on 4 vCPUs (Intel Xeon), summing to 55 s.", "BoltzTraP2, band interpolation and Boltzmann transport (16 atoms, 10 bands, 6,182 irreducible k-points): 2.1 min on 32 vCPUs (AMD EPYC).", "Together these used 5.3 vCPU-hours."]}}